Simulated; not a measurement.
{"formula": "CrFe2Pt9", "space_group": "P4/mmm", "property": "relaxed structure and formation energy", "method": {"name": "r²SCAN", "program": "our DFT code", "known_error": "On magnetic metals in our tests, it missed measured formation enthalpies by 0.08 eV per atom and volumes by 2% on average. Its competing phases and elements may have used any of our builds. Put on one zero, their energies agreed within 0.13 meV per atom in nine of ten, but about one magnetic run in fifty ended in another state."}, "notes": ["A learned potential took the relaxation's first steps, and DFT finished it. No distortion of lower symmetry was looked for, except any that an order of spins or orbitals brings, so the crystal may be unstable against one.", "The values with spin–orbit coupling rest on a further run, with no atom moved and the spins started along c. All the others leave it out. In our tests on six compounds, our DFT code and VASP differed by 0.01 eV per atom on average in the coupling's effect on the formation energy.", "The hull is built from a list of measured and predicted phases of these elements, in the same method. Most of those were relaxed by a learned potential and then loosely by DFT, which in a few left the potential's cell as it was.", "In our tests the cohesive energies of 22 transition metals missed by 0.4 eV per atom on average, and a compound carries its elements' errors in proportion.", "The states at the Fermi level are averaged over about 0.1 eV.", "A label such as Pt1 counts that element's sites, in the structure's order.", "The formation energy is relative to antiferromagnetic bcc Cr, ferromagnetic bcc Fe and fcc Pt.", "Our list of phases has no other structure of this formula, so none was compared.", "r²SCAN puts the magnetic metals Cr, Fe and Co too low in energy beside many of their compounds, so one that has been made can seem unstable, most of all where that element is among its competing phases. In our tests, the formation energies of CoSb, Co₂P, Zr₂Co, HfCo₂, FeGe, FeSi and Cr₃Si lay about 0.1 to 0.2 eV per atom above measured ones, but those of Pt's alloys with Cr or Fe (CrPt₃, FePt, FePt₃ and Fe₃Pt) lay about as far below.", "r²SCAN can give a metal moments that are too large, or that the real one lacks, and can choose the wrong order."], "structure": {"cell": {"a": 3.899, "c": 11.62}, "sites": [["Cr", "1a", 0, 0, 0], ["Fe", "2g", 0, 0, 0.3331], ["Pt", "1c", 0.5, 0.5, 0], ["Pt", "2e", 0, 0.5, 0.5], ["Pt", "2h", 0.5, 0.5, 0.3345], ["Pt", "4i", 0, 0.5, 0.1694]], "relaxed_in": "r²SCAN", "before_relaxation": {"source": "a calculated one from the Alexandria database", "space_group": "P4/mmm", "cell": {"a": 3.916, "c": 11.768}, "sites": [["Cr", "1a", 0, 0, 0], ["Fe", "2g", 0, 0, 0.3335], ["Pt", "1c", 0.5, 0.5, 0], ["Pt", "2e", 0, 0.5, 0.5], ["Pt", "2h", 0.5, 0.5, 0.3343], ["Pt", "4i", 0, 0.5, 0.1678]]}}, "values": {"formation_energy_eV_per_atom": -0.314, "energy_above_hull_meV_per_atom": 0, "cohesive_energy_eV_per_atom": 5.64, "band_gap_eV": 0.0, "states_at_fermi_level_per_eV_per_atom": 0.94, "unenhanced_sommerfeld_coefficient_mJ_per_K2_per_mol_of_atoms": 2.21, "density_g_per_cm3": 18.05, "volume_Å3_per_atom": 14.72, "magnetic_order": "antiferromagnetic", "kind_of_order_is_decided_in_this_method": true, "net_moment_μB_per_formula_unit": 0.0, "formation_energy_with_spin_orbit_eV_per_atom": -0.295, "band_gap_with_spin_orbit_eV": 0.0, "states_at_fermi_level_with_spin_orbit_per_eV_per_atom": 0.96, "dimensions_of_bonding": 3, "is_polar": false, "nearest_neighbours_Å": {"Fe–Pt": 2.72, "Pt–Pt": 2.73, "Cr–Pt": 2.76}, "neighbours": {"Cr": "12 Pt (4 at 2.76 and 8 at 2.77 Å) [cuboctahedron]", "Fe": "12 Pt (4 at 2.72, 4 at 2.75 and 4 at 2.76 Å) [cuboctahedron]", "Pt1": "4 Cr at 2.76 Å and 8 Pt at 2.77 Å [cuboctahedron]", "Pt2": "8 Pt (4 at 2.74 and 4 at 2.76 Å) and 4 Fe at 2.75 Å [cuboctahedron]", "Pt3": "8 Pt (4 at 2.73 and 4 at 2.74 Å) and 4 Fe at 2.76 Å [cuboctahedron]", "Pt4": "2 Fe at 2.72 Å, 8 Pt (2 at 2.73, 4 at 2.76 and 2 at 2.77 Å) and 2 Cr at 2.77 Å [cuboctahedron]"}, "shortest_distances_of_other_pairs_Å": {"Cr–Fe": 3.87, "Fe–Fe": 3.88, "Cr–Cr": 3.9}, "lowest_mixture_of_other_formulas": [{"formula": "FePt3", "space_group": "Pm-3m", "share_of_atoms": 0.556, "formation_energy_eV_per_atom": -0.297, "structure_is_from": "the Materials Project"}, {"formula": "Cr3FePt12", "space_group": "P4/mmm", "share_of_atoms": 0.444, "formation_energy_eV_per_atom": -0.326, "structure_is_from": "Alexandria"}], "energy_above_that_mixture_meV_per_atom": -4}, "run_times": {"relaxation_and_ground_state": ["The learned potential PET-OMat, first guess at the structure, which DFT may not use (12 atoms): 12 s on 4 vCPUs (AMD EPYC).", "Our DFT code, r²SCAN single point, 8 runs (12 atoms, spin-polarised): from 13 s (196 k-points, light settings) to 26 s (256 k-points, light settings) on 4 vCPUs (AMD EPYC), summing to 2.7 min.", "Our DFT code, r²SCAN single point, 13 runs (spin-polarised): from 13 s (24 atoms, 100 k-points, light settings) to 46 s (24 atoms, 294 k-points) on 16 vCPUs (AMD EPYC), summing to 4.6 min.", "Our DFT code, r²SCAN relaxation, 2 runs (spin-polarised): 23 s (12 atoms, 200 k-points, 5 steps) and 24 s (24 atoms, 100 k-points, 4 steps) on 16 vCPUs (AMD EPYC).", "Our DFT code, r²SCAN single point with band energies (24 atoms, 294 k-points, bands at 72 k-points, spin-polarised): 52 s on 16 vCPUs (AMD EPYC).", "Our DFT code, r²SCAN single point with density of states (24 atoms, 64 k-points, 512-point k-mesh for the density of states, spin-polarised): 27 s on 16 vCPUs (AMD EPYC).", "Our DFT code, r²SCAN+SOC single point with density of states (24 atoms, 64 k-points, 512-point k-mesh for the density of states): 1.9 min on 16 vCPUs (AMD EPYC).", "Together these used 2.5 vCPU-hours."]}}